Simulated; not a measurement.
{"formula": "Ca5Al2Sb6", "space_group": "Pbam", "property": "doping limits", "method": {"name": "r²SCAN+rVV10 supercells of the charged native defects, at one k-point, corrected for their size, and set against HSE06's band edges", "program": "VASP 6.6.1, with our DFT code for the band edges and the permittivity, and pydefect 0.10.1 for the correction", "known_error": "Where two crystals' limits differed by 0.75 eV or more, the one with the lower value had reached the higher measured carrier density in 26 of 26 p-type pairs, mostly against three oxides, and 36 of 47 n-type ones, and in wide gaps the limits can be too hopeful by 0.7 eV or more."}, "notes": ["A limit is the Fermi level at which the first of these native defects costs nothing, and says nothing of whether a dopant dissolves or is shallow."], "caution": "The crystal's structure or ground state is in some doubt; see the notes after the results.", "structure": {"cell": {"a": 12.033, "b": 14.018, "c": 4.456}, "sites": [["Ca", "2a", 0, 0, 0], ["Ca", "4g", 0.0922, 0.2477, 0], ["Ca", "4g", 0.1742, 0.513, 0], ["Al", "4h", 0.169, 0.7117, 0.5], ["Sb", "4g", 0.1612, 0.8212, 0], ["Sb", "4h", 0.0241, 0.4002, 0.5], ["Sb", "4h", 0.1562, 0.0939, 0.5]], "relaxed_in": "r²SCAN+rVV10", "starting_structure": "a calculated one from the Materials Project"}, "values": {"host_band_gap_eV": 0.63, "p_type_limit_above_valence_band_eV": -0.55, "n_type_limit_below_conduction_band_eV": -0.39, "growth_for_these_limits": "the best for each doping"}, "ground_state": {"method": "r²SCAN+rVV10", "program": "our DFT code", "energy_above_hull_meV_per_atom": 0, "magnetic_order": "none"}, "notes_on_the_results": {"notes": ["The limits are from vacancies of Ca, Al and Sb; the vacancy of a whole Sb₂ group; interstitial Ca, Al and Sb; the antisites Ca on Al, Ca on Sb, Al on Ca, Al on Sb, Sb on Ca and Sb on Al. Net charges are in brackets, with any spin. The elements' usual charges are no guide here, so each is taken with its electrons paired at growing charges of both signs, up to one that is too great for it, and beyond 4 only as far as its ions' full charges lead. One that involves only Ca keeps its usual charge, though. Unpaired electrons are tried where one of those states has a level for them. A listed state needn't be the defect's stable one anywhere in the gap, and at a high charge may include carriers that the host traps beside it. A defect that rebuilds its bonds in a way that wasn't calculated may cost less, which would make a limit too hopeful. No group was calculated as an interstitial. The supercell has 78 atoms, and its images lie 12.0 Å apart. There, at one mean-value k-point, away from Γ, VASP relaxed 221 defect structures with PBEsol, and then, with r²SCAN+rVV10, each defect's best at each charge that it held. A relaxation stops, often at its first step in the second functional, once it is predicted to gain under 4 meV more in the first or 8 meV in the second, and that gain is counted. One that runs out of steps may have up to 50 meV left. The size correction (after Kumagai and Oba) uses a static permittivity of 15.3 to 18.9 by axis, from our DFT code's perturbation theory with r²SCAN. That functional gives this crystal a direct gap of only 0.39 eV, so the permittivity is a rough one, from a coarse k-mesh that avoids the points of high symmetry.", "Aligned by the mean electrostatic potential, HSE06's valence-band top lies 0.15 eV below r²SCAN+rVV10's, and its conduction-band bottom 0.12 eV above r²SCAN+rVV10's, whose gap is 0.36 eV with the supercell's settings. These values leave out spin–orbit coupling, which narrows the ground state's gap by 0.06 eV. The chemical potentials are bounded by the crystal's competing phases, calculated in our DFT code with r²SCAN+rVV10 at 0 K. Any lower form of its own formula is ignored.", "p-type limit: −0.55 eV, counted from the valence-band top into the gap, and so inside the band. Only with the Fermi level there would interstitial Al (3+) and Sb on Al (2+) cost nothing. This is in the growth that favours p-type doping most, with chemical potentials, counted from the elements at 0 K, of −2.08 eV for Ca, −0.52 eV for Al and −0.14 eV for Sb, in equilibrium with solid Ca₁₄AlSb₁₁ from the Materials Project.", "In that growth, with the Fermi level at the valence-band top, the formation energies, in the order in which the donors would pin it, are 1.66 eV for interstitial Al (3+), 1.11 eV for Sb on Al (2+), 0.67 eV for the Al vacancy (+), 2.47 eV for the Al vacancy (3+), 1.77 eV for Al on Ca (2+, spin 1/2), 1.80 eV for interstitial Ca (2+), 1.84 eV for interstitial Al (2+, spin 1/2), 2.83 eV for interstitial Sb (3+), 0.99 eV for Sb on Al (+, spin 1/2), 1.00 eV for Sb on Ca (+), 3.07 eV for Ca on Sb (3+), 1.03 eV for the Sb vacancy (+), 2.32 eV for the Al vacancy (2+, spin 1/2), 4.69 eV for the Sb₂ vacancy (4+), 2.46 eV for interstitial Sb (2+, spin 1/2), 2.57 eV for Al on Sb (2+), 1.37 eV for Al on Ca (+), 4.16 eV for the Sb₂ vacancy (3+, spin 1/2), 2.94 eV for Ca on Sb (2+, spin 1/2), 1.67 eV for Ca on Al (+), 1.91 eV for interstitial Al (+, spin 1), 1.96 eV for Al on Sb (+, spin 1/2), 3.93 eV for the Sb₂ vacancy (2+, spin 1), 2.16 eV for interstitial Sb (+), 2.91 eV for Ca on Sb (+) and 3.82 eV for the Sb₂ vacancy (+, spin 1/2). Where a defect costs more at a greater charge, by these energies it never takes that charge with the Fermi level in the gap. Interstitial Al (3+) has 4 Sb at 2.70 to 2.76 Å, 1 Al at 2.96 Å and 2 Ca at 3.24 Å.", "n-type limit: −0.39 eV, counted from the conduction-band bottom into the gap, and so inside the band. Only with the Fermi level there would the Ca vacancy (2−) cost nothing. This is in the growth that favours n-type doping most, with chemical potentials, counted from the elements at 0 K, of −1.97 eV for Ca, −0.31 eV for Al and −0.31 eV for Sb, in equilibrium with solid Ca₃AlSb₃ from the Materials Project and solid Ca₁₄AlSb₁₁ from the Materials Project.", "In that growth, with the Fermi level at the conduction-band bottom, the formation energies, in the order in which the acceptors would pin it, are 0.79 eV for the Ca vacancy (2−), 1.25 eV for the Al vacancy (3−), 2.36 eV for Sb on Ca (5−), 2.97 eV for Sb on Ca (6−, spin 1/2), 1.62 eV for Sb on Ca (3−), 2.59 eV for Al on Sb (4−), 2.11 eV for Al on Sb (3−, spin 1/2), 1.46 eV for Sb on Ca (2−, spin 1/2), 1.48 eV for the Al vacancy (2−, spin 1/2), 0.83 eV for Ca on Al (−), 1.69 eV for Sb on Al (2−), 1.72 eV for Al on Sb (2−), 1.01 eV for the Sb vacancy (−), 4.78 eV for the Sb₂ vacancy (4−), 1.32 eV for Al on Ca (−), 1.33 eV for the Ca vacancy (−, spin 1/2), 1.36 eV for Sb on Ca (−), 4.21 eV for the Sb₂ vacancy (3−, spin 1/2), 1.45 eV for Al on Sb (−, spin 1/2), 1.56 eV for Sb on Al (−, spin 1/2), 4.86 eV for Ca on Sb (3−), 1.71 eV for the Al vacancy (−, spin 1), 3.85 eV for the Sb₂ vacancy (2−, spin 1), 2.24 eV for interstitial Al (−), 2.28 eV for interstitial Sb (−), 3.34 eV for Ca on Sb (−) and 3.67 eV for the Sb₂ vacancy (−, spin 1/2). Where a defect costs more at a greater charge, by these energies it never takes that charge with the Fermi level in the gap. Around the Ca vacancy (2−), its 7 nearest Sb (at first 3.23 to 3.48 Å away) move about 0.05 Å outwards, its 2 nearest Al (at first 3.57 Å away) move about 0.1 Å inwards, and its 2 nearest Ca (at first 3.85 to 3.92 Å away) move about 0.1 Å inwards.", "The Sb vacancy (3+), the Sb vacancy (2+), the Sb₂ vacancy (6+), the Sb₂ vacancy (5+), Ca on Al (3+), Ca on Al (2+), Ca on Sb (5+), Ca on Sb (4+), Al on Ca (3+), Al on Sb (4+), Al on Sb (3+), Sb on Ca (3+), Sb on Ca (2+), Sb on Al (4+) and Sb on Al (3+) are left out, since each doesn't hold that charge here, and takes electrons from the valence band or from distant atoms. The Sb vacancy (3−), the Sb vacancy (2−), interstitial Al (3−), interstitial Al (2−), interstitial Sb (3−), interstitial Sb (2−), Ca on Al (3−), Ca on Al (2−), Ca on Sb (2−), Al on Ca (3−), Al on Ca (2−), Sb on Al (4−) and Sb on Al (3−) are left out, since each doesn't hold that charge here, and gives electrons to the conduction band or to distant atoms. Whether a defect holds a charge was tested only in PBEsol or r²SCAN, so a state that is left out might be held with the Fermi level between r²SCAN's band edge and HSE06's. Both limits lie beyond r²SCAN's own band edges, so such a state could pin the Fermi level sooner. A hole or an electron in a wide orbital that is made of a band's own states is taken to move with that band's edge from r²SCAN to HSE06. The formation energies above include that change, which is 0.15 eV for the Al vacancy (2+, spin 1/2), 0.12 eV for interstitial Al (2+, spin 1/2), 0.30 eV for Ca on Al (+), 0.15 eV for Al on Ca (2+, spin 1/2), 0.30 eV for Al on Sb (2+), 0.15 eV for the Ca vacancy (−, spin 1/2), 0.15 eV for the Al vacancy (2−, spin 1/2), 0.12 eV for the Sb₂ vacancy (2−, spin 1), 0.25 eV for the Sb₂ vacancy (4−), 0.12 eV for the Sb₂ vacancy (−, spin 1/2), 0.12 eV for the Sb₂ vacancy (3−, spin 1/2), 0.25 eV for interstitial Al (−), 0.25 eV for Ca on Sb (−), 0.25 eV for Ca on Sb (3−) and 0.12 eV for Al on Sb (3−, spin 1/2).", "The remaining notes are on the crystal's structure and ground state.", "The ground state's band edges weren't searched for again with spin–orbit coupling, so its gap with that may be too wide.", "In r²SCAN+rVV10, a gap as narrow as this crystal's is often half the real one, or less."]}, "run_times": {"this_property": ["Our DFT code, r²SCAN single point, 2 runs (26 atoms): 22 s (12 k-points) and 56 s (81 k-points) on 4 vCPUs (Intel Xeon).", "Our DFT code, r²SCAN single point with band energies (26 atoms, 40 k-points, bands at 71 k-points): 4 s on one H100 GPU.", "Our DFT code, r²SCAN single point with band energies, 2 runs (26 atoms, 40 k-points): 28 s (bands at 12 k-points) and 73 s (bands at 7 k-points) on 4 vCPUs.", "Our DFT code, HSE06 single point with band energies (26 atoms, 12 k-points, bands at 2 k-points): 4.8 min on 32 vCPUs (Intel Xeon).", "Our DFT code, r²SCAN single point with band energies (26 atoms, 32 k-points, bands at 4 k-points): 11 s on 16 vCPUs (Intel Xeon).", "Our DFT code, r²SCAN DFPT permittivity and Born charges with their ground state (26 atoms, 12 k-points): 5.2 min on 16 vCPUs (AMD EPYC).", "Our DFT code, r²SCAN DFPT Γ-point phonons with their ground state (26 atoms, 12 k-points): 36 min on 16 vCPUs (Intel Xeon).", "pydefect, finite-size charge corrections, 278 runs: 2 to 5 s each on 4 vCPUs, summing to 13 min.", "Its runs, timed or not, include those on the perfect crystal, and any on an element, but not those behind its hull of competing phases."]}}